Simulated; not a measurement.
{"formula": "ScGa3N4", "space_group": "Cm", "property": "Seebeck coefficient against doping and temperature", "of": {"carriers": "electrons"}, "method": {"name": "Boltzmann equation at a constant relaxation time, on r²SCAN's bands with spin–orbit coupling", "program": "The DFT code and BoltzTraP2 26.3.1"}, "notes": ["BoltzTraP2 interpolated the bands from 313 k-points that symmetry leaves distinct, and misses further points near the edges by about 1 meV.", "Each mass is that of one parabolic band with as many electrons and the same conductivity or Seebeck coefficient.", "The values without an axis are for grains of all orientations side by side. In so low a symmetry the axes are the conductivity's principal ones, which are found anew at each doping and temperature.", "While one sign of carrier conducts, the coefficient depends on how the relaxation time changes with energy, and not on its length. The second set of values has scattering in proportion to the density of states, which in doped crystals missed measurements by more, nearly always falling short, and sometimes had the wrong sign.", "The highest power factor is sought among the dopings of 10¹⁷ to 10²¹ per cm³ that give the coefficient the carriers' own sign, and leave the Fermi level within 0.5 eV of the gap.", "Doping only moves the Fermi level in the static crystal's bands, which is crude at 10²¹ per cm³. Phonon drag and polarons are left out, and whether the crystal can be so doped or so heated isn't calculated.", "The remaining notes are on the crystal's structure and ground state.", "The gap in r²SCAN is typically 20 to 30% too narrow, by our tests."], "caution": "Some of these results are doubtful; see the notes after them.", "structure": {"cell": {"a": 11.922, "b": 3.263, "c": 5.664, "beta": 118.33}, "sites": [["Sc", "2a", 0, 0, 0], ["Ga", "2a", 0.2433, 0, 0.9038], ["Ga", "2a", 0.4974, 0, 0.4916], ["Ga", "2a", 0.7493, 0, 0.4161], ["N", "2a", 0.057, 0, 0.7067], ["N", "2a", 0.3067, 0, 0.3015], ["N", "2a", 0.5645, 0, 0.242], ["N", "2a", 0.8014, 0, 0.8011]], "relaxed_in": "r²SCAN", "starting_structure": "an ordered model of a disordered alloy, made by putting other elements into a structure from the Materials Project or the Crystallography Open Database and relaxing it with the learned potential PET-OMat"}, "values": {"net_doping_per_cm3": [1e+18, 1e+19, 1e+20, 1e+21], "seebeck_coefficient_microvolt_per_K": {"300 K": [-300, -126, -33, null], "600 K": [-391, -202, -66, null], "900 K": [-446, -253, -96, null]}, "seebeck_coefficient_with_scattering_by_density_of_states_microvolt_per_K": {"300 K": [-251, -89, -16, null], "600 K": [-339, -155, -34, null], "900 K": [-391, -200, -53, null]}, "seebeck_coefficient_by_axis_microvolt_per_K": {"best conducting": {"300 K": [-301, -126, -33, null], "600 K": [-391, -202, -66, null], "900 K": [-446, -253, -96, null]}, "second": {"300 K": [-301, -126, -33, null], "600 K": [-391, -202, -66, null], "900 K": [-446, -253, -96, null]}, "third": {"300 K": [-300, -126, -33, null], "600 K": [-390, -202, -65, null], "900 K": [-445, -252, -94, null]}}, "conductivity_over_relaxation_time_1e18_per_ohm_m_s": {"300 K": [0.12, 1.2, 10, null], "600 K": [0.12, 1.2, 10, null], "900 K": [0.11, 1.1, 9.8, null]}, "conductivity_over_relaxation_time_by_axis_1e18_per_ohm_m_s": {"best conducting": {"300 K": [0.13, 1.3, 11, null], "600 K": [0.13, 1.2, 11, null], "900 K": [0.12, 1.2, 11, null]}, "second": {"300 K": [0.13, 1.3, 11, null], "600 K": [0.12, 1.2, 11, null], "900 K": [0.12, 1.2, 10, null]}, "third": {"300 K": [0.11, 1.1, 8.8, null], "600 K": [0.1, 1.0, 8.7, null], "900 K": [0.098, 0.96, 8.5, null]}}, "fermi_level_above_the_conduction_band_bottom_eV": {"300 K": [-0.02, 0.07, 0.32, null], "600 K": [-0.1, 0.04, 0.31, null], "900 K": [-0.21, -0.01, 0.3, null]}, "conductivity_mass_in_electron_masses": {"300 K": [0.23, 0.23, 0.28, null], "600 K": [0.24, 0.24, 0.28, null], "900 K": [0.25, 0.25, 0.29, null]}, "seebeck_mass_in_electron_masses": {"300 K": [0.22, 0.22, 0.24, null], "600 K": [0.22, 0.23, 0.24, null], "900 K": [0.23, 0.23, 0.24, null]}, "highest_power_factor_over_relaxation_time_1e10_W_per_m_K2_s": {"300 K": 1.9, "600 K": 5.3, "900 K": 9.5}, "doping_at_that_power_factor_per_cm3": {"300 K": 9e+18, "600 K": 3e+19, "900 K": 5e+19}, "seebeck_coefficient_at_that_power_factor_microvolt_per_K": {"300 K": -136, "600 K": -134, "900 K": -135}, "gap_of_these_bands_eV": 2.58}, "ground_state": {"method": "r²SCAN", "program": "dft", "energy_above_hull_meV_per_atom": 135, "magnetic_order": "none"}, "notes_on_the_results": {"notes": ["The bands have a gap of 2.58 eV, against a gap of 2.58 eV without spin–orbit coupling.", "Within 0.3 eV of their bottom, the conduction bands have minima at Γ (one valley).", "A null Seebeck coefficient at one doping is where the Fermi level would lie over 0.5 eV beyond the gap, which wasn't calculated."], "on_the_method": {"known_error": "In our only tests with gaps over 1 eV in r²SCAN, on three oxides and TiCoSb, whose gaps reach 2.2 eV, it fell short of all 14 measured coefficients, typically by a third."}}, "run_times": {"this_property": ["r²SCAN+SOC single point with band energies, 3 runs (8 atoms, 96 k-points): from 11 s (bands at 68 k-points) to 21 s (bands at 173 k-points) on 16 vCPUs (AMD EPYC), summing to 48 s.", "BoltzTraP2, band interpolation and Boltzmann transport (8 atoms, 16 bands, 313 irreducible k-points): 13 s on 4 vCPUs (AMD EPYC).", "BoltzTraP2, band interpolation and search for valleys (8 atoms, 16 bands, 313 irreducible k-points): 7 s on 4 vCPUs (AMD EPYC).", "Together these used 14 vCPU-minutes."]}}